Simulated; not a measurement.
{"material": "amorphous SiO₂/largely crystalline HfO₂ with an oxide layer of Na", "family": "dipole layers between amorphous silica and largely crystalline hafnia", "design": {"dopant": "Na", "codopant": null, "share": 50}, "added_cations_1e14_per_cm2": {"Na": 7.26}, "method": "Learned potentials made this structure. NEP89 quenched the two films, and PET-MAD relaxed them, and then, with every mass set to 25 u, melted the middle of the stack at 5000 K, held it at 3200 K for 4.5 ps, cooled it to 1400 K in 9 ps and then to 100 K, and relaxed it. r²SCAN at 500 eV (PAW, Γ point, dipole correction) then relaxed it for up to 12 steps, towards 0.12 eV/Å. Atoms tagged 0 stayed where the potentials put them, and those tagged 2 moved as one body. The undoped stacks' and crystalline oxides' values were calculated beforehand in the DFT code, with the same PAW files. A threshold shift is the vacuum step of a blank, which is the same stack with a layer of HfO₂, less this stack's.", "check_against_measurements": "This method missed its check: for six elements, differences between mean shifts were 0.32 V off, where 0.25 was allowed and predicting no change gives 0.44. That supports a large change's direction, and not its size. The other quantities are unchecked. No measured shift was compared for Na.", "limits": "There is no silicon channel, gate metal or fixed charge, and the layer was put at the interface by hand. The potentials have no explicit long-range electrostatics. PET-MAD's energies favour large dipoles more than r²SCAN's do, so it probably exaggerates differences between layers. The slab's free faces can set its gap. The melt's height is fixed by an assumed volume for each oxide, which the added thickness mostly repeats.", "note": "This is one small glass. Its step scatters from glass to glass by 0.6 to 1.2 V, depending on the layer, so only the mean of many is a prediction. A state's shares are as the DFT code divides it among the atoms, and another division would give other shares.", "zero_of_the_shifts": "The blank only adds HfO₂ to HfO₂, which should shift nothing, yet its vacuum step lies 0.26 ± 0.05 V from that of the stack with no layer, for an unknown cause. So the zero of these shifts is unsure by about that much, and those from the blank were mostly more negative than the measured ones.", "threshold_shift_of_all_cells_V": {"mean": -1.595, "standard_error": 0.097, "cells": 127, "mean_from_the_stack_with_no_layer": -1.33}, "r2SCAN": {"vacuum_step_hafnia_less_silica_eV": 0.447, "slab_gap_eV": 3.634, "highest_filled_state_shares": {"O": 0.96, "Si": 0.0, "Hf": 0.04, "Na": 0.0}, "lowest_empty_state_shares": {"O": 0.56, "Si": 0.12, "Hf": 0.13, "Na": 0.2}, "threshold_shift_V": -2.091, "largest_force_left_eV_per_angstrom": 0.034, "dopants": {"Na": {"effective_coordination_number": 3.8, "oxygen_bond_angstrom": 2.333, "share_of_its_oxygens_on_Si": 0.62, "share_of_its_oxygens_on_Hf": 0.46}}, "Si_O_Si_bridges": 45, "oxygens_on_one_Si": 7, "O_O_bonds": 0}, "structure_from_the_learned_potentials": {"cell_angstrom": [10.5, 10.5, 28.0], "elements": "O O O O O O Si Si Si O O O Si O Si Si Si Si O O O O O Si O O O Si O O Si O O O Si O O O Si O O Si O O O O O Si Si O Si O O O O O Si O O Si O Si O Si Si Si O O Si O O O O Hf Hf O Hf Hf O O Hf O O O Hf O O O O O O O Hf O Hf O O O O O Hf Hf O O O Hf Hf Hf O Hf O Hf O O O Hf O Hf O O O O O Hf O O O O O Hf O O Hf O Hf O O O Hf O O Hf Hf O O Na Na O Na Na Na Na O Na Na O", "tags": "110011000000110100011000011101011011011011000001000010111000010101010111122221121222212121222121212221222112111121121212212111122212111111112212111111111111", "positions_angstrom": [[0.161, 5.307, 11.903], [3.428, 5.951, 10.805], [2.245, 6.961, 5.863], [9.739, 0.756, 5.076], [10.035, 3.335, 10.147], [7.322, 9.984, 9.731], [4.377, 3.445, 6.644], [8.325, 4.834, 6.425], [2.793, 5.748, 6.791], [3.972, 4.904, 6.012], [1.731, 2.239, 8.714], [9.006, 8.667, 5.404], [5.774, 10.254, 13.733], [4.674, 9.533, 12.729], [6.05, 4.673, 8.653], [5.083, 2.867, 13.512], [5.438, 9.182, 6.481], [8.047, 7.608, 6.201], [8.058, 1.578, 6.847], [1.713, 2.517, 11.42], [4.407, 8.167, 10.269], [2.16, 9.079, 7.614], [0.265, 2.458, 6.653], [9.608, 6.411, 8.436], [4.755, 3.789, 8.205], [6.868, 3.786, 9.738], [1.388, 7.334, 11.293], [1.046, 8.938, 11.263], [3.973, 8.956, 5.805], [8.211, 4.418, 11.813], [6.451, 1.424, 6.725], [7.859, 1.86, 11.396], [2.357, 4.845, 12.691], [10.213, 9.863, 7.284], [9.525, 4.756, 10.944], [1.595, 4.726, 9.952], [1.187, 9.284, 5.206], [5.607, 6.109, 9.264], [2.073, 3.235, 12.913], [9.506, 5.06, 7.537], [9.153, 6.003, 9.916], [1.836, 5.703, 11.326], [5.422, 9.258, 8.124], [1.712, 4.614, 7.263], [3.032, 2.526, 6.531], [6.487, 8.022, 6.074], [5.645, 2.652, 6.013], [4.083, 6.7, 9.583], [9.346, 2.083, 5.987], [3.34, 6.514, 8.104], [2.411, 8.58, 6.078], [6.914, 4.845, 7.272], [5.746, 1.366, 13.716], [8.411, 7.38, 7.81], [0.497, 9.402, 9.756], [10.496, 9.52, 12.302], [1.211, 3.167, 10.027], [0.404, 7.352, 8.207], [8.251, 6.157, 5.488], [1.647, 2.975, 7.285], [6.047, 0.08, 5.921], [4.066, 9.49, 11.192], [5.942, 1.275, 8.258], [7.13, 3.258, 11.308], [10.173, 9.781, 5.662], [5.908, 10.423, 9.19], [8.738, 3.546, 5.503], [4.774, 0.174, 10.338], [0.667, 8.96, 8.227], [5.746, 3.428, 12.131], [2.496, 9.695, 11.386], [0.82, 2.942, 13.855], [3.823, 3.992, 17.094], [2.056, 4.375, 21.391], [9.053, 4.369, 21.397], [0.304, 0.234, 21.1], [0.31, 6.958, 22.493], [7.437, 7.817, 18.892], [3.687, 9.176, 17.151], [7.308, 5.484, 21.113], [8.778, 0.136, 17.541], [7.308, 0.235, 21.106], [5.559, 5.815, 22.924], [0.289, 2.955, 20.908], [3.806, 1.706, 22.492], [8.796, 9.504, 19.205], [2.054, 0.566, 22.91], [2.337, 9.43, 19.336], [5.553, 3.003, 22.877], [9.434, 1.993, 17.831], [2.065, 8.258, 22.856], [3.824, 8.208, 20.904], [0.301, 1.707, 22.492], [9.389, 7.798, 15.532], [3.814, 6.961, 22.492], [9.045, 6.906, 18.202], [9.06, 8.256, 22.87], [5.535, 3.658, 19.255], [2.06, 5.819, 22.916], [2.048, 3.005, 22.859], [5.56, 9.62, 21.388], [0.074, 7.617, 17.183], [9.056, 0.56, 22.917], [3.809, 0.235, 21.098], [5.564, 8.257, 22.867], [7.386, 3.107, 18.635], [5.478, 10.323, 17.373], [5.559, 4.37, 21.4], [4.044, 1.191, 17.689], [3.706, 2.906, 18.747], [2.154, 4.267, 19.209], [5.56, 5.185, 16.241], [5.551, 0.56, 22.915], [8.608, 10.405, 15.617], [1.757, 1.766, 18.613], [7.304, 1.707, 22.499], [7.158, 9.439, 13.453], [9.055, 9.62, 21.39], [7.069, 4.256, 17.101], [9.063, 5.813, 22.921], [3.814, 2.956, 20.911], [0.441, 9.7, 17.102], [3.812, 5.482, 21.107], [2.198, 10.49, 17.821], [7.18, 9.006, 17.228], [6.952, 1.188, 17.891], [6.394, 6.85, 15.413], [9.047, 3.004, 22.875], [7.302, 2.953, 20.914], [2.058, 9.624, 21.384], [4.013, 6.476, 16.878], [0.306, 5.481, 21.107], [3.884, 7.811, 18.72], [9.022, 4.114, 19.302], [0.287, 3.227, 18.735], [0.66, 4.149, 17.051], [5.437, 9.421, 19.17], [1.938, 6.994, 18.44], [2.281, 5.402, 17.267], [5.692, 6.85, 18.807], [0.304, 8.206, 20.907], [7.312, 6.96, 22.499], [7.569, 8.509, 15.26], [7.314, 8.205, 20.909], [5.359, 3.944, 14.688], [10.016, 2.807, 15.627], [8.462, 1.481, 9.252], [1.235, 6.549, 15.966], [0.409, 5.503, 14.152], [7.053, 7.785, 9.634], [10.027, 1.793, 12.299], [10.448, 9.588, 14.495], [5.526, 9.814, 15.303], [8.32, 10.082, 11.677], [4.115, 7.957, 15.197], [3.489, 2.583, 13.374]]}, "structure_after_r2SCAN": {"cell_angstrom": [10.5, 10.5, 28.0], "elements": "O O O O O O Si Si Si O O O Si O Si Si Si Si O O O O O Si O O O Si O O Si O O O Si O O O Si O O Si O O O O O Si Si O Si O O O O O Si O O Si O Si O Si Si Si O O Si O O O O Hf Hf O Hf Hf O O Hf O O O Hf O O O O O O O Hf O Hf O O O O O Hf Hf O O O Hf Hf Hf O Hf O Hf O O O Hf O Hf O O O O O Hf O O O O O Hf O O Hf O Hf O O O Hf O O Hf Hf O O Na Na O Na Na Na Na O Na Na O", "tags": "110011000000110100011000011101011011011011000001000010111000010101010111122221121222212121222121212221222112111121121212212111122212111111112212111111111111", "positions_angstrom": [[0.199, 5.304, 11.873], [3.481, 5.936, 10.829], [2.245, 6.961, 5.863], [9.739, 0.756, 5.076], [10.089, 3.369, 10.09], [7.388, 9.954, 9.661], [4.377, 3.445, 6.644], [8.325, 4.834, 6.425], [2.793, 5.748, 6.791], [3.972, 4.904, 6.012], [1.731, 2.239, 8.714], [9.006, 8.667, 5.404], [5.833, 9.887, 13.579], [4.615, 9.278, 12.648], [6.05, 4.673, 8.653], [5.183, 2.554, 13.403], [5.438, 9.182, 6.481], [8.047, 7.608, 6.201], [8.058, 1.578, 6.847], [1.775, 2.474, 11.352], [4.371, 8.158, 10.167], [2.16, 9.079, 7.614], [0.265, 2.458, 6.653], [9.608, 6.411, 8.436], [4.755, 3.789, 8.205], [6.909, 3.781, 9.698], [1.453, 7.328, 11.296], [1.082, 8.924, 11.232], [3.973, 8.956, 5.805], [8.243, 4.375, 11.779], [6.451, 1.424, 6.725], [8.055, 1.816, 11.273], [2.402, 4.749, 12.655], [10.213, 9.863, 7.284], [9.558, 4.74, 10.925], [1.663, 4.733, 9.94], [1.187, 9.284, 5.206], [5.62, 6.105, 9.26], [2.149, 3.133, 12.867], [9.506, 5.06, 7.537], [9.171, 6.009, 9.92], [1.881, 5.672, 11.343], [5.422, 9.258, 8.124], [1.712, 4.614, 7.263], [3.032, 2.526, 6.531], [6.487, 8.022, 6.074], [5.645, 2.652, 6.013], [4.089, 6.673, 9.572], [9.346, 2.083, 5.987], [3.34, 6.514, 8.104], [2.411, 8.58, 6.078], [6.914, 4.845, 7.272], [5.791, 1.009, 13.553], [8.411, 7.38, 7.81], [0.464, 9.392, 9.748], [10.56, 9.529, 12.281], [1.252, 3.182, 10.012], [0.404, 7.352, 8.207], [8.251, 6.157, 5.488], [1.647, 2.975, 7.285], [6.047, 0.08, 5.921], [4.065, 9.445, 11.122], [5.942, 1.275, 8.258], [7.229, 3.166, 11.229], [10.173, 9.781, 5.662], [5.957, 10.409, 9.176], [8.738, 3.546, 5.503], [4.862, 0.135, 10.362], [0.667, 8.96, 8.227], [5.828, 3.149, 12.023], [2.502, 9.731, 11.257], [0.879, 2.797, 13.766], [3.971, 3.392, 16.864], [2.192, 3.552, 21.086], [9.189, 3.546, 21.092], [0.44, -0.589, 20.794], [0.445, 6.136, 22.187], [7.548, 7.094, 18.554], [3.831, 8.5, 16.84], [7.443, 4.662, 20.807], [8.922, -0.558, 17.265], [7.443, -0.588, 20.801], [5.694, 4.992, 22.618], [0.424, 2.133, 20.603], [3.941, 0.883, 22.187], [8.971, 8.728, 18.884], [2.19, -0.257, 22.604], [2.485, 8.687, 19.007], [5.689, 2.18, 22.571], [9.546, 1.298, 17.541], [2.2, 7.436, 22.55], [3.959, 7.385, 20.599], [0.436, 0.884, 22.186], [9.482, 7.196, 15.244], [3.95, 6.138, 22.186], [9.117, 6.162, 17.863], [9.196, 7.433, 22.564], [5.675, 2.962, 18.968], [2.196, 4.996, 22.61], [2.184, 2.183, 22.553], [5.695, 8.798, 21.082], [0.178, 6.959, 16.971], [9.192, -0.262, 22.612], [3.945, -0.588, 20.792], [5.7, 7.434, 22.562], [7.531, 2.399, 18.345], [5.627, 9.645, 17.166], [5.695, 3.547, 21.095], [4.194, 0.497, 17.474], [3.842, 2.23, 18.454], [2.268, 3.542, 18.916], [5.74, 4.739, 16.213], [5.687, -0.262, 22.61], [8.723, 9.825, 15.325], [1.89, 1.056, 18.303], [7.439, 0.884, 22.194], [7.148, 9.014, 13.156], [9.191, 8.797, 21.085], [7.262, 3.583, 16.842], [9.198, 4.99, 22.616], [3.949, 2.134, 20.606], [0.566, 9.039, 16.815], [3.947, 4.66, 20.802], [2.346, 9.8, 17.526], [7.342, 8.366, 16.924], [7.093, 0.472, 17.675], [6.504, 6.346, 15.195], [9.183, 2.181, 22.57], [7.437, 2.131, 20.609], [2.193, 8.802, 21.079], [3.999, 5.887, 16.546], [0.442, 4.659, 20.801], [3.966, 7.085, 18.346], [9.163, 3.378, 19.02], [0.418, 2.498, 18.452], [0.732, 3.47, 16.785], [5.6, 8.559, 18.873], [2.008, 6.275, 18.182], [2.34, 4.699, 16.973], [5.869, 6.022, 18.192], [0.439, 7.383, 20.601], [7.448, 6.138, 22.193], [7.694, 7.975, 14.942], [7.449, 7.382, 20.604], [5.555, 3.555, 14.588], [9.849, 2.366, 15.415], [8.664, 1.32, 9.191], [1.277, 5.914, 15.736], [0.064, 5.14, 14.105], [7.107, 7.74, 9.77], [10.288, 1.472, 12.231], [10.638, 9.039, 14.419], [5.658, 9.355, 15.108], [8.359, 10.07, 11.661], [4.269, 7.333, 14.829], [3.561, 2.424, 13.267]]}, "run_times": ["melt and quench of 2 cells with the learned potential PET-MAD, 64 runs (156 atoms): 2,113 to 5,849 s each on 4 vCPUs (AMD EPYC, Intel Xeon).", "r²SCAN relaxation, 127 runs (156 atoms): 108 to 734 s each on 16 vCPUs (AMD EPYC, Intel Xeon).", "HSE06 single point, 4 runs (156 atoms): 373 to 751 s each on 16 vCPUs (AMD EPYC, Intel Xeon)."]}